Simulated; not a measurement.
{"material": "NaZn4Sb3", "space_group": "P6_3/mmc (194)", "method": "Plane-wave PAW DFT in our DFT code, on a perfect, fully ordered crystal, which may really be disordered, or stable only at another pressure or temperature. The main method, r²SCAN, relaxed it at 0 K within its space group, and searched its primitive cell for a lower electronic or magnetic state. Its Fermi surface is in r²SCAN, PBEsol, LAK (the meta-GGA of Lebeda, Aschebrock and Kümmel), HSE06 and r²SCAN with spin–orbit coupling, all from that structure and any moments, with no further search. Spin–orbit coupling is left out unless it's named. The interpolated bands were cut into sheets at a row of energies, for a thermal mean at 295 K, and Chambers's formula was summed over the electrons' semiclassical orbits on them, without magnetic breakdown. Except in any section on phonons, the scattering isn't calculated. Every state is assumed to have either the same mean free path λ or the same relaxation time, whose size then cancels from the weak-field Hall coefficient. In r²SCAN, PBEsol and LAK the sheets are the program's coarser ones, since the run with the usual ones failed. The Hall tensors for assumed scattering in r²SCAN, PBEsol and LAK, at 295 K, and any bands' parts of them, come instead from further runs, in which our own code summed the weak-field limit of Chambers's formula over the sheets' triangles, with no orbits. Those sheets were cut at the usual accuracy.", "definitions": "The Hall tensor R is that of E = (R B) × J, and is negative for electrons. Its mean is a third of its trace. The Hall density is 1/|eR|, from that mean, and counts the carriers only for a single round pocket. ρλ is the resistivity times an equal path, and its mean is that of the mean conductivity. The Hall mobility is the size of the mean R over the mean resistivity, so in an anisotropic metal it mixes directions. It's left out where the anisotropy is extreme, or puts it above the mobility for every choice of axes. The ballistic conductance is per area of the named plane. x lies along a, y in the plane of a and b, and z at right angles to both.", "tests": "Our tests, as shares of a Hall tensor's largest component (or of 0.5e-10 m³/C, if that is more), for assumed scattering: in the main method, finer meshes and sheets moved about 4,000 metals' tensors at 0 K by a median 0.3%, about one in 100 by over 10%, and the worst by 56%. Our own sum over the triangles stands in for the orbits where the usual sheets failed, where ρλ differs over tenfold between directions, or where the tensors at 0 and 295 K lie very far apart. In PBEsol, VASP with BoltzTraP2 repeated 131 cells of up to 8 atoms within a median 2.5% for equal paths and 5% for equal times, though a tenth were over about 20% off, and the worst 73%. The finer settings moved the mean transverse magnetoresistance at 100 T nm by a median 0.3% of itself and up to 20%, where it's over 0.001%. HSE06's k-mesh is twice as coarse as the others', and neither it nor the phonons' meshes were tested.", "lab_check": "Our Hall coefficients missed their lab check, which was fixed beforehand for equal paths. In 15 nonmagnetic compounds at room temperature, two of them silicides and none an aluminide, the main method's differed from the measured ones by a median 59%, with one sign wrong, and 5 of 14 elements' signs were wrong too. For equal times the compounds' differed by 57%, with no sign wrong. With the phonons' own scattering they differed by 39%, with no sign wrong, in the 14 that gave a value. Most of the measurements are of films or were read off figures, and three doubtful ones were left out. Other studies of three of our worst misses, which we looked for only afterwards, differ from those used by up to tenfold and lie nearer to ours, so these figures may overstate our errors up to twofold.", "doubts": ["Some of these results are doubtful; see the notes after them."], "with_the_phonons'_scattering": "Its phonons weren't calculated, so its stability is unchecked too.", "Hall_coefficient_at_295_K_for_assumed_scattering_1e-10_m3_C": {"r²SCAN": {"equal_mean_free_paths": {"field along a": 257.0, "field along c": 90.6, "mean": 201.0}, "equal_relaxation_times": {"field along a": 105.0, "field along c": -561.0, "mean": -117.0}}, "PBEsol": {"equal_mean_free_paths": {"field along a": 116.0, "field along c": 197.0, "mean": 143.0}, "equal_relaxation_times": {"field along a": 90.8, "field along c": -126.0, "mean": 18.4}}, "LAK": {"equal_mean_free_paths": {"field along a": 218.0, "field along c": -18.8, "mean": 139.0}, "equal_relaxation_times": {"field along a": 52.8, "field along c": -936.0, "mean": -277.0}}, "HSE06": {"equal_mean_free_paths": {"field along a": 335.0, "field along c": -589.0, "mean": 26.7}, "equal_relaxation_times": {"field along a": -136.0, "field along c": -2000.0, "mean": -756.0}}}, "no_result": {"r²SCAN with spin–orbit coupling": "It has a gap, or at least no Fermi surface that could be resolved at 0 K."}, "its_mean_for_equal_paths": {"sign": "All 4 methods with a value have it positive, though they share that assumption.", "range_across_methods_1e-10_m3_C": 174.0, "as_percent_of_their_mean_size": 140.0, "equal_times_give_the_opposite_sign_in": ["r²SCAN", "LAK", "HSE06"]}, "from_that_mean": {"PBEsol": {"sign": "as of holes", "Hall_density_1e22_per_cm3": 0.0437, "Hall_density_per_atom": 0.0108, "Hall_mobility_for_each_nm_of_path_cm2_V_s": 5.19}}, "by_band_in_r²SCAN_for_equal_paths": {"about": "The bands near the Fermi level, upwards in energy, but for those with next to no part. Two that a screw axis sticks together on a face of the zone count as one.", "bands": [{"percent_of_the_conductivity": 0.0, "part_of_the_mean_Hall_coefficient_1e-10_m3_C": 0.008}, {"percent_of_the_conductivity": 50.3, "part_of_the_mean_Hall_coefficient_1e-10_m3_C": 429.0}, {"percent_of_the_conductivity": 49.7, "part_of_the_mean_Hall_coefficient_1e-10_m3_C": -228.0}]}, "magnetoresistance": {"about": "The rise of the resistivity in a field, in % and to no finer than 0.001, for equal paths. It depends only on the field times the path. A mean is over fields and currents along x, y and z. These values have no lab check.", "transverse_mean": {"r²SCAN": {"100 T nm": 10.0, "1000 T nm": 220.0}, "PBEsol": {"100 T nm": 10.0, "1000 T nm": 200.0}, "LAK": {"100 T nm": 11.0, "1000 T nm": 220.0}, "HSE06": {"100 T nm": 9.6, "1000 T nm": 250.0}}, "longitudinal_mean": {"r²SCAN": {"100 T nm": 3.9, "1000 T nm": 19.0}, "PBEsol": {"100 T nm": 3.9, "1000 T nm": 23.0}, "LAK": {"100 T nm": 3.7, "1000 T nm": 15.0}, "HSE06": {"100 T nm": 3.3, "1000 T nm": 10.0}}, "in_r²SCAN_at_100_T_nm": {"field along x": {"current along x": 3.3, "current along y": 7.5, "current along z": 12.0}, "field along y": {"current along x": 7.4, "current along y": 3.4, "current along z": 11.0}, "field along z": {"current along x": 12.0, "current along y": 12.0, "current along z": 4.9}}}, "Fermi_surface": {"r²SCAN": {"rho_lambda_1e-16_ohm_m2": {"along a": 285.0, "along c": 1430.0, "mean": 388.0}, "mean_speed_1e5_m_s": 4.42, "ballistic_conductance_1e15_S_m2": {"(0001)": 0.00731, "(10-10)": 0.023, "(11-20)": 0.0234, "(10-11)": 0.0228}}, "PBEsol": {"rho_lambda_1e-16_ohm_m2": {"along a": 200.0, "along c": 1130.0, "mean": 275.0}, "mean_speed_1e5_m_s": 4.69, "ballistic_conductance_1e15_S_m2": {"(0001)": 0.00967, "(10-10)": 0.0328, "(11-20)": 0.0331, "(10-11)": 0.0324}}, "LAK": {"rho_lambda_1e-16_ohm_m2": {"along a": 363.0, "along c": 1660.0, "mean": 491.0}, "mean_speed_1e5_m_s": 4.31, "ballistic_conductance_1e15_S_m2": {"(0001)": 0.00607, "(10-10)": 0.0181, "(11-20)": 0.0184, "(10-11)": 0.0179}}, "HSE06": {"rho_lambda_1e-16_ohm_m2": {"along a": 549.0, "along c": 2400.0, "mean": 738.0}, "mean_speed_1e5_m_s": 4.63, "ballistic_conductance_1e15_S_m2": {"(0001)": 0.00402, "(10-10)": 0.012, "(11-20)": 0.0122, "(10-11)": 0.0119}}}, "at_0_K": {"Hall_coefficient_1e-10_m3_C": {"r²SCAN": {"equal_mean_free_paths": {"field along a": 409.0, "field along c": 224.0, "mean": 347.0}, "equal_relaxation_times": {"field along a": 217.0, "field along c": -261.0, "mean": 57.7}}, "PBEsol": {"equal_mean_free_paths": {"field along a": 209.0, "field along c": 362.0, "mean": 260.0}, "equal_relaxation_times": {"field along a": 132.0, "field along c": 45.0, "mean": 103.0}}, "LAK": {"equal_mean_free_paths": {"field along a": -86.0, "field along c": 184.0, "mean": 4.1}, "equal_relaxation_times": {"field along a": 7.55, "field along c": -657.0, "mean": -214.0}}, "HSE06": {"equal_mean_free_paths": {"field along a": 254.0, "field along c": -202.0, "mean": 102.0}, "equal_relaxation_times": {"field along a": -639.0, "field along c": -2370.0, "mean": -1220.0}}, "r²SCAN with spin–orbit coupling": "It has a gap, or at least no Fermi surface that could be resolved at 0 K."}, "largest_change_of_a_component_with_finer_meshes_and_sheets_in_r²SCAN": {"equal_mean_free_paths": {"1e-10_m3_C": 4.0, "percent_of_the_largest_component": 1.0}, "equal_relaxation_times": {"1e-10_m3_C": 19.0, "percent_of_the_largest_component": 7.3}}}, "copper_calculated_likewise": {"Hall_coefficient_at_295_K_1e-10_m3_C": {"with_the_phonons'_scattering": {"r²SCAN": -0.399, "PBEsol": -0.389, "RPBE": -0.477}, "equal_mean_free_paths": {"r²SCAN": -0.357, "PBEsol": -0.358, "LAK": -0.35, "HSE06": -0.375}, "equal_relaxation_times": {"r²SCAN": -0.452, "PBEsol": -0.453, "LAK": -0.444, "HSE06": -0.472}}, "transverse_magnetoresistance_at_100_T_nm_percent": {"r²SCAN": 0.027, "PBEsol": 0.027, "LAK": 0.027, "HSE06": 0.028}}, "structure_in_r²SCAN": {"conventional_cell": {"lengths_A": [4.4287, 4.4287, 23.3746], "angles_deg": [90.0, 90.0, 120.0]}, "primitive_vectors_A": [[4.4287, 0.0, 0.0], [-2.2143, 3.8353, 0.0], [0.0, 0.0, 23.3746]], "fractional_sites": [["Na", 0.0, 0.0, 0.0], ["Na", 0.0, 0.0, 0.5], ["Zn", 0.3333, 0.6667, 0.1162], ["Zn", 0.6667, 0.3333, 0.6162], ["Zn", 0.6667, 0.3333, 0.8838], ["Zn", 0.3333, 0.6667, 0.3838], ["Zn", 0.3333, 0.6667, 0.6973], ["Zn", 0.6667, 0.3333, 0.1973], ["Zn", 0.6667, 0.3333, 0.3027], ["Zn", 0.3333, 0.6667, 0.8027], ["Sb", 0.3333, 0.6667, 0.25], ["Sb", 0.6667, 0.3333, 0.75], ["Sb", 0.3333, 0.6667, 0.5866], ["Sb", 0.6667, 0.3333, 0.0866], ["Sb", 0.6667, 0.3333, 0.4134], ["Sb", 0.3333, 0.6667, 0.9134]]}, "notes_on_the_results": {"doubts": ["In r²SCAN, PBEsol, LAK and HSE06 its Fermi surface is small, so a slight shift of its bands or slight doping could change these values greatly.", "It has a gap, or nearly one, in r²SCAN with spin–orbit coupling, so it may be no metal.", "The mean Hall coefficient's sign depends on the scattering: r²SCAN's for equal paths is the opposite of that for equal times, and so may be wrong.", "At 0 K, finer settings move r²SCAN's Hall tensor for equal times by over 5% of its largest component.", "In r²SCAN its ρλ differs 5-fold between directions, so a polycrystal's Hall coefficient can lie far from this mean.", "In LAK the Hall tensor's terms change sharply with energy, which our row of energies may not resolve, so at 295 K it may be 10% off or more."]}, "run_times": ["r²SCAN relaxation of the crystal, with a search for lower electronic states, in our DFT code (16 atoms): 67 s on 32 vCPUs (AMD EPYC).", "r²SCAN Fermi sheets at 295 K, with their orbits in a magnetic field, in our DFT code, in which at least one calculation stopped for want of memory: 300 s on 16 vCPUs (Intel Xeon).", "r²SCAN Fermi sheets at 295 K, with their orbits in a magnetic field, in our DFT code (16 atoms): 66 s on 16 vCPUs (Intel Xeon).", "r²SCAN Fermi sheets at 0 K, with their orbits in a magnetic field, in our DFT code, 2 runs (16 atoms): 33 to 67 s each on 16 vCPUs (AMD EPYC, Intel Xeon).", "PBEsol Fermi sheets at 295 K, with their orbits in a magnetic field, in our DFT code, in which at least one calculation stopped for want of memory: 139 s on 16 vCPUs (AMD EPYC).", "PBEsol Fermi sheets at 295 K, with their orbits in a magnetic field, in our DFT code (16 atoms): 47 s on 16 vCPUs (AMD EPYC).", "PBEsol Fermi sheets at 0 K, with their orbits in a magnetic field, in our DFT code (16 atoms): 58 s on 16 vCPUs (AMD EPYC 9755).", "LAK Fermi sheets at 295 K, with their orbits in a magnetic field, in our DFT code, in which at least one calculation stopped for want of memory: 135 s on 16 vCPUs (AMD EPYC).", "LAK Fermi sheets at 295 K, with their orbits in a magnetic field, in our DFT code (16 atoms): 67 s on 16 vCPUs (Intel Xeon).", "LAK Fermi sheets at 0 K, with their orbits in a magnetic field, in our DFT code (16 atoms): 73 s on 16 vCPUs (AMD EPYC 9755).", "HSE06 Fermi sheets at 295 K, with their orbits in a magnetic field, in our DFT code (16 atoms): 414 s on 16 vCPUs (Intel Xeon).", "HSE06 Fermi sheets at 0 K, with their orbits in a magnetic field, in our DFT code (16 atoms): 224 s on 16 vCPUs (Intel Xeon).", "r²SCAN with spin–orbit coupling Fermi sheets at 295 K, with their orbits in a magnetic field, in our DFT code (16 atoms): 691 s on 16 vCPUs (Intel Xeon).", "r²SCAN with spin–orbit coupling Fermi sheets at 0 K, with their orbits in a magnetic field, in our DFT code (16 atoms): 69 s on 16 vCPUs (AMD EPYC).", "r²SCAN Fermi sheets at 295 K, for the sum over their triangles, in our DFT code (16 atoms): 747 s on 16 vCPUs (Intel Xeon).", "PBEsol Fermi sheets at 295 K, for the sum over their triangles, in our DFT code (16 atoms): 695 s on 16 vCPUs (AMD EPYC).", "LAK Fermi sheets at 295 K, for the sum over their triangles, in our DFT code (16 atoms): 375 s on 16 vCPUs (AMD EPYC)."]}